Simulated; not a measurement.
{"formula": "PtAs2", "space_group": "Pa-3", "property": "the gap in a hybrid whose exact exchange follows the crystal's screening at every distance", "method": {"name": "a range-separated dielectric-dependent hybrid, starting from the crystal as relaxed in r²SCAN", "program": "dft", "run_in": "DD-RSH-CAM", "by_quantity": ["band gap: DD-RSH-CAM; without spin–orbit coupling, which may invert its bands"], "in_general": "DD-RSH-CAM (Chen et al., 2018, Phys. Rev. Materials 2, 073803) has full exact exchange at short range, and at long range a share 1/ε∞, by r²SCAN. Elements beyond Ni bring spin–orbit coupling, except beside some lanthanides. Zero-point motion is omitted. On 37 semiconductors without O or Cu, at measured cells, its mean error was 0.16 eV, and plain HSE06's 0.22. Many oxides' gaps are 0.5 to 1 eV too wide. The DFT code gives the permittivity, the screening and the levels. Our own scripts fit the range, and find the band edges, taking levels between the k-mesh's points from a like hybrid of shorter range.", "caveats": ["Where a band edge is made of d levels whose shell isn't full, DD-RSH-CAM's gap can be far too wide: by 1 to 3 eV in the monoxides from MnO to NiO (Liu et al., 2020, J. Phys.: Condens. Matter 32, 015502). In our tests it is 0.7 eV too wide in TiO₂, whose shell is empty, and in LiCoO₂, whose cobalt has no moment, it is 6.5 eV where HSE06 gives 4.2."]}, "notes": ["The DFT code calculated the crystal as relaxed in r²SCAN, with no atom moved, and made its orbitals self-consistent in the dielectric-dependent hybrid DD-RSH-CAM. Here its share of exact exchange falls from 100% at short range to 4.2% at long range, and the rest is PBE's. The share is half way down when two electrons are 0.35 Å apart.", "The share at long range is the inverse of the electronic permittivity, which by perturbation theory in r²SCAN is 23.6.", "Where a band edge is made of d levels whose shell isn't full, DD-RSH-CAM's gap can be far too wide: by 1 to 3 eV in the monoxides from MnO to NiO (Liu et al., 2020, J. Phys.: Condens. Matter 32, 015502). In our tests it is 0.7 eV too wide in TiO₂, whose shell is empty, and in LiCoO₂, whose cobalt has no moment, it is 6.5 eV where HSE06 gives 4.2."], "caution": "Some of these results are doubtful; see the notes after them.", "values": {"band_gap_by_DD-RSH-CAM_in_eV": null, "excess_of_the_least_direct_gap_over_the_band_gap_by_DD-RSH-CAM_in_eV": null, "electronic_permittivity_by_r²SCAN": 23.64, "inverse_range_of_the_screening_in_Å⁻¹": 1.36}, "structure": {"cell": {"a": 6.009}, "sites": [["Pt", "4a", 0, 0, 0], ["As", "8c", 0.384, 0.384, 0.384]], "relaxed_in": "r²SCAN", "starting_structure": "a measured one from the Crystallography Open Database"}, "notes_on_the_results": {"notes": ["The inverse range, μ = 1.36 Å⁻¹, is fitted to the screening, as calculated at 924 wavevectors in the random-phase approximation on r²SCAN's bands.", "Band gap in DD-RSH-CAM, without spin–orbit coupling: 0.37 eV, indirect, from a point near k = (0.37, 0.37, 0) to R. The least direct gap is 1.16 eV, at R. Here k is in the reciprocal axes of the conventional cell.", "The gap with the coupling isn't given. With the coupling, r²SCAN's gap is 0.38 eV, but it may be one between inverted bands, which this hybrid would misjudge. In an ordinary gap the coupling makes about the same change in r²SCAN and in the hybrid, and that couldn't be shown here."], "on_the_method": {"caveats": ["The gap with the coupling isn't given. With the coupling, r²SCAN's gap is 0.38 eV, but it may be one between inverted bands, which this hybrid would misjudge."]}}, "run_times": {"this_calculation": ["r²SCAN DFPT permittivity and Born charges with their ground state (12 atoms, 5×5×5 k-mesh, 10×10×10 k-mesh for the field's response in a reduced basis): 2.8 min on 16 vCPUs (AMD EPYC).", "RPA@r²SCAN dielectric matrix at one q-point with its ground state (12 atoms, 4 k-points, 905 empty bands, 150 eV screening cutoff): 11 s on 16 vCPUs (AMD EPYC).", "DD-RSH-CAM single point (12 atoms, 5×5×5 k-mesh): 54 s on 16 vCPUs (AMD EPYC).", "DD-RSH-CAM's screened stand-in single point with band energies (12 atoms, 5×5×5 k-mesh, bands at 3 k-points): 89 s on 16 vCPUs (AMD EPYC).", "r²SCAN+SOC single point with band energies (12 atoms, 54 k-points, with a search for the band edges over many further k-points): 5.8 min on 16 vCPUs (AMD EPYC).", "Together these used 3.0 vCPU-hours."]}}